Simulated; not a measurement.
{"formula": "In2GaCl3", "space_group": "P-1", "property": "Bader charges", "method": {"name": "r²SCAN+rVV10, with Bader's analysis of the density", "program": "our DFT code", "known_error": "In our tests on over 100 crystals, our DFT code's and VASP's mean charges of an element differed by 0.01 e in the median, and by about 0.3 e at most, in perchlorates, where our DFT code's match a calculation with all the electrons."}, "notes": ["A Bader charge is not an oxidation state: in a salt it's usually smaller, and in an alloy it also counts how the atoms share the space.", "Our own script averages the atoms' charges, and gives any maximum of the density on a bond between two like atoms of a non-metal or metalloid to those atoms.", "The remaining notes are on the crystal's structure and ground state.", "The gap of a halide in r²SCAN+rVV10 is typically 25 to 35% too narrow, by our tests."], "values": {"mean_charges_e": {"In": 0.75, "Ga": 0.69, "Cl": -0.73}, "mean_basin_volumes_Å3": {"In": 26.6, "Ga": 21.9, "Cl": 28.7}}, "structure": {"cell": {"a": 6.06, "b": 7.613, "c": 7.67, "alpha": 100.92, "beta": 103.9, "gamma": 103.43}, "sites": [["In", "2i", 0.0898, 0.3146, 0.0288], ["In", "2i", 0.2598, 0.3371, 0.6455], ["Ga", "2i", 0.4214, 0.9506, 0.6869], ["Cl", "2i", 0.1229, 0.0711, 0.2607], ["Cl", "2i", 0.2565, 0.6029, 0.4185], ["Cl", "2i", 0.3901, 0.7523, 0.9186]], "relaxed_in": "r²SCAN+rVV10", "starting_structure": "a calculated one from the Alexandria database"}, "ground_state": {"method": "r²SCAN+rVV10", "program": "our DFT code", "energy_above_hull_meV_per_atom": 76, "magnetic_order": "none"}, "run_times": {"this_property": ["Our DFT code, r²SCAN+rVV10 single point with Bader charges (12 atoms, 120 k-points): 7 s on 16 vCPUs (AMD EPYC)."]}}